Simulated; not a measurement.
{"formula": "K3V2MoO8", "space_group": "P-3m1", "property": "electric field gradients and quadrupole couplings", "method": {"name": "r²SCAN+U (U = 1 eV on V and 2.7 eV on Mo)", "program": "dft", "known_error": "In our tests on 74 crystals, none a known magnet or with a U, 83 quadrupole couplings lay typically 10% from the measured ones, but small ones can be far off, and in four salts with nearly degenerate d orbitals Fe's Mössbauer splittings were mostly 1.6 to 3 times too large."}, "notes": ["The gradients are for atoms at rest. Vzz is the tensor's principal value of largest size. A coupling is the size of eQVzz/h, for the isotope's tabulated quadrupole moment Q (Stone, IAEA, INDC(NDS)-0833, 2021). A site's number counts its element's sites in the structure's order.", "The gradients are those of the magnetic state, whose order, uneven filling of the orbitals or slight distortion can give a site a gradient or an asymmetry that the structure's symmetry forbids. Where it makes a site's atoms differ, the largest is given. An NQR line leaves out the hyperfine field of that order, which would split it.", "The remaining notes are on the crystal's structure and ground state.", "The gap in r²SCAN+U may be too narrow, but a U on Mo or W can also open a gap in a crystal that is really a metal.", "r²SCAN+U can choose the wrong magnetic order, or give one to a crystal that really has none."], "caution": "The crystal's structure or ground state is in some doubt; see the notes after the results.", "structure": {"cell": {"a": 5.742, "c": 7.408}, "sites": [["K", "1a", 0, 0, 0], ["K", "2d", "1/3", "2/3", 0.3198], ["V", "2d", "1/3", "2/3", 0.752], ["Mo", "1b", 0, 0, 0.5], ["O", "2d", "1/3", "2/3", 0.9744], ["O", "6i", 0.1701, 0.8299, 0.669]], "relaxed_in": "r²SCAN+U (U = 1 eV on V and 2.7 eV on Mo)", "starting_structure": "a calculated one from the Alexandria database"}, "values": {"sites": {"K1": {"Vzz_1e21_V_per_m2": -1.58, "asymmetry": 0.01, "isotope": "39K", "quadrupole_coupling_size_MHz": 2.3, "highest_NQR_line_MHz": 1.15}, "K2": {"Vzz_1e21_V_per_m2": -0.23, "asymmetry": 0.0, "isotope": "39K", "quadrupole_coupling_size_MHz": 0.343, "highest_NQR_line_MHz": 0.171}, "V": {"Vzz_1e21_V_per_m2": -3.38, "asymmetry": 0.06, "Vzz_axis": "along c (towards a neighbouring O)", "isotope": "51V", "quadrupole_coupling_size_MHz": 4.25, "highest_NQR_line_MHz": 0.911}, "Mo": {"Vzz_1e21_V_per_m2": -1.28, "asymmetry": 0.3, "isotope": "95Mo", "quadrupole_coupling_size_MHz": 0.679, "highest_NQR_line_MHz": 0.2}, "O1": {"Vzz_1e21_V_per_m2": 0.76, "asymmetry": 0.09, "isotope": "17O", "quadrupole_coupling_size_MHz": 0.472, "highest_NQR_line_MHz": 0.141}, "O2": {"Vzz_1e21_V_per_m2": 4.15, "asymmetry": 0.56, "isotope": "17O", "quadrupole_coupling_size_MHz": 2.57, "highest_NQR_line_MHz": 0.732}}}, "ground_state": {"method": "r²SCAN+U", "program": "dft", "energy_above_hull_meV_per_atom": 0, "magnetic_order": "antiferromagnetic"}, "notes_on_the_results": {"notes": ["By Löwdin's projections, V's d orbitals hold 3.32 electrons, and dxy + dx²−y² − (dxz + dyz)/2 − dz² is −0.17, with z along the axis of Vzz. These counts move charge from anions to cations, so they compare only between sites with like neighbours, and to about 0.03 electron. A positive imbalance makes Vzz more positive, but uneven p orbitals, which aren't counted, often outweigh it.", "The remaining notes are on the crystal's structure and ground state.", "A non-collinear magnetic order, of which none was calculated, is likely to be lower."]}, "run_times": {"this_property": ["r²SCAN+U single point with electric field gradients (28 atoms, 144 k-points, spin-polarised): 1.9 min on 16 vCPUs (Intel Xeon).", "r²SCAN+U single point (28 atoms, 144 k-points, spin-polarised): 1.8 min on 16 vCPUs (Intel Xeon).", "Together these used 58 vCPU-minutes."]}}